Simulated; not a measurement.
{"formula": "Al5As3S3", "space_group": "Pmm2", "property": "point defect", "of": {"defect": "Si on Al's site", "site": ["Al", "1a", 0, 0, 0]}, "method": {"name": "r²SCAN supercell at one k-point, searched from several starting structures in PBEsol, corrected for its size, and set against HSE06's band edges", "program": "VASP 6.6.1, with our DFT code for the band edges and the permittivity, and pydefect 0.10.1 for the correction"}, "notes": ["Only the nearest neighbours are listed, so longer bonds may be left out.", "The remaining notes are on the crystal's structure and ground state.", "The gap in r²SCAN is typically 20 to 30% too narrow, by our tests."], "caution": "Some of these results are doubtful; see the notes after them.", "structure": {"cell": {"a": 3.878, "b": 11.617, "c": 5.583}, "sites": [["Al", "1a", 0, 0, 0], ["Al", "2g", 0, 0.3462, 0.0311], ["Al", "2h", 0.5, 0.1755, 0.5045], ["As", "1c", 0.5, 0, 0.2621], ["As", "2g", 0, 0.178, 0.7641], ["S", "1b", 0, 0.5, 0.8066], ["S", "2h", 0.5, 0.3367, 0.2687]], "relaxed_in": "r²SCAN", "starting_structure": "a calculated one, made by putting other elements into a structure from the Materials Project or the Crystallography Open Database and relaxing it with the learned potential PET-OMat"}, "values": {"host_band_gap_eV": 2.31, "stable_charges": null, "transition_levels": [{"charges": "+1/0", "above_valence_band_eV": null, "below_conduction_band_eV": null}, {"charges": "0/-1", "above_valence_band_eV": null, "below_conduction_band_eV": null}], "formation_energy_with_fermi_level_at_valence_band_top_eV": {"+1": -0.71, "0": null, "-1": 3.52}, "formation_energy_with_fermi_level_in_mid_gap_eV": null, "growth_for_these_energies": {"favours_the_defect": "most", "chemical_potentials_from_elements_at_0_K_eV": {"Si": 0.0, "Al": -1.0}, "in_equilibrium_with": ["the phases into which the crystal would decompose, in its place", "solid AlAs from the Materials Project", "solid SiAs (structure by analogy)"]}, "unpaired_electrons": {"+1": 0, "0": 1, "-1": 0}}, "ground_state": {"method": "r²SCAN", "program": "our DFT code", "energy_above_hull_meV_per_atom": 25, "magnetic_order": "none"}, "notes_on_the_results": {"notes": ["Charges from +1 to −1 were calculated, in a supercell of 55 atoms whose images lie 9.6 Å apart. There, at one mean-value k-point, away from Γ, VASP relaxed 14 defect structures with PBEsol, and then, with r²SCAN, the best at each charge that the defect held. A relaxation stops, often at its first step in the second functional, once it is predicted to gain under 4 meV more in the first or 8 meV in the second, and that gain is counted. One that runs out of steps may have up to 50 meV left. The size correction (after Kumagai and Oba) uses a static permittivity of 8.0 to 9.6 by axis. Of three sites it is on the one that is lowest at a charge of +1, by 0.18 and 0.58 eV in PBEsol. Its other charges were started only there, and on another site its levels may differ.", "Aligned by the mean electrostatic potential, HSE06's valence-band top lies 0.27 eV below r²SCAN's, and its conduction-band bottom 0.07 eV above r²SCAN's, whose gap is 1.97 eV with the supercell's settings. Unless it is said below, a deep level stays put while those edges move, so its depth changes by that edge's shift.", "The charges' crossing (+1/−1) lies 2.11 eV above the valence-band top.", "At a charge of +1, it has 4 As at 2.36 to 2.40 Å, where Al had 4 As at 2.44 Å. At a charge of −1, it has 3 As at 2.41 Å and 1 Al at 2.76 Å, where Al had 4 As at 2.44 Å (of which 1 As is now 3.55 Å away), and lies 1.3 Å off the site. At a charge of 0 the defect has the localised electron. 30% of its orbital is on one Si, with 42% in all on three As nearby. The Si's 4 bonds to As, of 2.36 to 2.40 Å, lengthen by between 0.05 and 0.10 Å.", "These energies put the crystal 25 meV per atom above its competing phases of other formulas, which is within the functional's error, so it is taken as level with them, which narrows the chemical potentials' range or fixes them.", "The following capture's numbers are only for information, and aren't settled, since the energy of one of its two charges isn't. At a charge of 0 the defect can capture a hole from the valence-band top, which frees 1.97 eV. The atoms then move, by 2.2 amu^½ Å in mass-weighted distance, and give 0.35 eV to phonons, so the emission peaks at 1.63 eV. Of that relaxation, 0.09 eV is the correction for the cell's size, mostly for the ions' polarisation beyond it. The motion and its forces are only those within the cell. By the forces that set off that motion, the phonons' mean energy is 34 meV, and so the Huang–Rhys factor is 10. That makes the band 0.25 eV wide at half its height in the cold, and 0.34 eV at 300 K. The two states' parabolas cross 1.9 eV up, which is the classical barrier to capture without light. Any error in HSE06's gap passes into these energies.", "At a charge of 0 the electron is loosely trapped. In our tests such ones came out up to 1.1 eV deeper than in HSE06, so that charge's energy and levels aren't settled. That charge may be the lowest in mid-gap, so the energy there isn't settled.", "These numbers aren't settled, and are only for information. The charges that came out stable are +1, 0 and −1. With the Fermi level at the valence-band top, the formation energy came out at 1.27 eV at a charge of 0. A localised carrier's energy is from an orbital of the distorted cell without it, and moves with its band edge from r²SCAN to HSE06. Counted from the valence-band top, the runs put the level (+1/0) at 1.97 eV and the level (0/−1) at 2.26 eV. In mid-gap the formation energy came out at 0.45 eV.", "With the Fermi level less than 0.71 eV above the valence-band top its energy is below zero, so it would form until it had pushed the Fermi level back."], "on_the_method": {"known_error": "Twenty donors' levels were 0.15 eV from measured ones on average, but the seven deeper than 0.1 eV were 0.4 off and the worst 1.4; formation energies were 0.5 eV off for Schottky and Frenkel pairs, nearly all in halides, and a like calculation of neutral oxygen vacancies was 0.8 eV off."}}, "run_times": {"this_property": ["Our DFT code, r²SCAN single point (11 atoms, 32 k-points): 7 s on 4 vCPUs (AMD EPYC).", "Our DFT code, HSE06 single point with band energies (11 atoms, 32 k-points, bands at 4 k-points): 83 s on 16 vCPUs (AMD EPYC).", "Our DFT code, r²SCAN single point with band energies (11 atoms, 72 k-points, bands at 4 k-points): 14 s on 4 vCPUs (AMD EPYC).", "Our DFT code, r²SCAN DFPT Γ-point phonons, permittivity and Born charges with their ground state (11 atoms, 64 k-points, further k-points of its own for the field's response): 47 s on 16 vCPUs (AMD EPYC).", "pydefect, finite-size charge corrections, 16 runs: 2 to 3 s each on 4 vCPUs, summing to 34 s.", "Its runs, timed or not, include those on the perfect crystal, and any on an element, but not those behind its hull of competing phases."]}}